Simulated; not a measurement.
{"formula": "Ru2CrGe", "space_group": "P4/mmm", "property": "orbital make-up of the electronic states", "method": {"name": "r²SCAN, with Löwdin's projections of the states", "program": "our DFT code", "known_error": "In our tests on 61 crystals, our DFT code and VASP agreed within 0.05 eV on a centre and 1 point on a share nine times in ten, but another choice of orbitals often changes a share by 10 to 60% of itself, and typically moves a centre by 0.1 eV, or by 0.3 for an early metal's d and 0.7 for a metal's p."}, "notes": ["Our DFT code projects the states on free atoms' orbitals, made orthogonal by Löwdin's method, and our own script averages over energy, so counts and shares are approximate.", "A shell's centre is the mean energy of the middle 80% of its filled states, over all its element's atoms, and its marks are the means around their 10% and 90% points. Its count includes its share of the bonds, so a formally empty shell has one too.", "Energies are from the Fermi level, and states are counted down to −12 eV, or −17 for Cr 3d, Ge 4s and Ge 4p. A shell may have gaps between its marks, so its centre is a mean and needn't be a level. Weight in a distant band can pull a mark far out, and the centre too.", "Densities of states are of both spins, and are converged to about 5%, except beside narrow peaks and in dips. Those at the Fermi level are averaged over about 0.1 eV, so beside a steep edge they take in its tail.", "The rest of the states lies in shells that aren't named, such as most elements' outer s, or in no orbital, as between the atoms. Most metals' empty p shells aren't projected on, so their neighbours' counts and shares take in part of that weight.", "The remaining notes are on the crystal's structure and ground state.", "r²SCAN puts the magnetic metals Cr, Fe and Co too low in energy beside many of their compounds, so one that has been made can seem unstable, most of all where that element is among its competing phases.", "r²SCAN can give a metal moments that are too large, or that the real one lacks, and can choose the wrong order."], "values": {"filled_shells": {"Ru 4d": {"electrons_per_atom": 7.5, "centre_eV": -2.79, "lower_mark_eV": -5.3, "upper_mark_eV": -0.9}, "Cr 3d": {"electrons_per_atom": 4.8, "centre_eV": -2.3, "lower_mark_eV": -4.8, "upper_mark_eV": -0.6}, "Ge 4s": {"electrons_per_atom": 1.3, "centre_eV": -9.92, "lower_mark_eV": -11.4, "upper_mark_eV": -4.7}, "Ge 4p": {"electrons_per_atom": 2.7, "centre_eV": -4.61, "lower_mark_eV": -6.8, "upper_mark_eV": -1.8}}, "states_at_the_fermi_level_per_eV_per_atom": 0.28, "mean_states_per_eV_per_atom_in_ranges_from_the_fermi_level": {"−1.5 to 0 eV": 1.0, "−0.3 to 0 eV": 0.26, "0 to 0.3 eV": 0.43, "0 to 1.5 eV": 0.59}, "shares_at_the_fermi_level_percent": {"Cr 3d": 45, "Ru 4d": 44, "Ge 4p": 2, "Ge 4s": 1, "the rest": 7}, "states_at_the_fermi_level_per_eV_per_atom_of_its_element": {"Ru 4d": 0.25, "Cr 3d": 0.52, "Ge 4s": 0.016, "Ge 4p": 0.018}}, "structure": {"cell": {"a": 4.223, "c": 3.004}, "sites": [["Ru", "2e", 0, 0.5, 0.5], ["Cr", "1a", 0, 0, 0], ["Ge", "1c", 0.5, 0.5, 0]], "relaxed_in": "r²SCAN", "starting_structure": "a calculated one from the Open Quantum Materials Database"}, "ground_state": {"method": "r²SCAN", "program": "our DFT code", "energy_above_hull_meV_per_atom": 105, "magnetic_order": "antiferromagnetic"}, "notes_on_the_results": {"notes": ["Within 1.5 eV of the Fermi level the density of states, per eV and atom and averaged over about 0.1 eV, is highest (1.40) at −0.85 eV. Within 1.5 eV of the Fermi level it is lowest (0.23) at −0.10 eV.", "The remaining notes are on the crystal's structure and ground state.", "The crystal lies 105 meV per atom above another structure of this formula, one from the Materials Project in space group Fm-3m."]}, "run_times": {"this_property": ["Our DFT code, r²SCAN single point with density of states (8 atoms, 9×9×9 k-mesh, 16×16×16 k-mesh for the density of states, spin-polarised): 29 s on 16 vCPUs (Intel Xeon)."]}}